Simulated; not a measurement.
{"formula": "Cs8Au3Cl4F", "space_group": "R-3m", "property": "Bader charges", "method": {"name": "r²SCAN+rVV10, with Bader's analysis of the density", "program": "our DFT code", "known_error": "In our tests on over 100 crystals, our DFT code's and VASP's mean charges of an element differed by 0.01 e in the median, and by about 0.3 e at most, in perchlorates, where our DFT code's match a calculation with all the electrons."}, "notes": ["A Bader charge is not an oxidation state: in a salt it's usually smaller, and in an alloy it also counts how the atoms share the space.", "Our own script averages the atoms' charges, and gives any maximum of the density on a bond between two like atoms of a non-metal or metalloid to those atoms.", "The values leave out spin–orbit coupling.", "The remaining notes are on the crystal's structure and ground state.", "In our tests on compounds of Rh, Ir, Pd, Pt or Au with oxygen or a halogen, the gap in r²SCAN+rVV10 was typically 30 to 50% narrower than HSE06's, which may itself be too wide."], "structure": {"cell": {"a": 9.727, "c": 24.01}, "sites": [["Cs", "6c", 0, 0, 0.254], ["Cs", "18h", 0.1544, 0.8456, 0.5805], ["Au", "9d", 0.5, 0, 0.5], ["Cl", "3a", 0, 0, 0], ["Cl", "9e", 0.5, 0, 0], ["F", "3b", 0, 0, 0.5]], "relaxed_in": "r²SCAN+rVV10", "starting_structure": "a calculated one from the Alexandria database"}, "values": {"mean_charges_e": {"Cs": 0.83, "Au": -0.77, "Cl": -0.85, "F": -0.9}, "mean_basin_volumes_Å3": {"Cs": 39.5, "Au": 47.8, "Cl": 39.8, "F": 23.3}}, "ground_state": {"method": "r²SCAN+rVV10", "program": "our DFT code", "energy_above_hull_meV_per_atom": 95, "magnetic_order": "none"}, "notes_on_the_results": {"notes": ["The basins leave out 2% of the cell, where the density is under 0.001 electrons per bohr³.", "The remaining notes are on the crystal's structure and ground state.", "The crystal's relaxation began in space group C2/m with 16 atoms in the primitive cell, and ended within 0.03 Å of the higher symmetry of space group R-3m."]}, "run_times": {"this_property": ["Our DFT code, r²SCAN+rVV10 single point with Bader charges (16 atoms, 4×4×4 k-mesh): 31 s on 16 vCPUs (Intel Xeon)."]}}